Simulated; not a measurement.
{"formula": "Pd2Ga", "space_group": "Pnma", "property": "the formation energy and the cohesive energy", "method": {"name": "the RPA on formation and cohesion, starting from the crystal as relaxed in r²SCAN", "program": "VASP 6.6.1", "as_run": ["VASP calculated the energy by the RPA, with exact exchange, on r²SCAN's orbitals, for the structure that r²SCAN relaxed, and moved no atom."], "by_quantity": ["formation energy, cohesive energy: RPA"], "in_general": "Exact exchange plus correlation in the random-phase approximation (RPA), on r²SCAN's orbitals, for the relaxed crystal, its elements and most free atoms, without vibrations. It takes metals and magnets. In our tests it missed 41 measured formation enthalpies by 0.05 eV per atom on average, and r²SCAN by 0.07. Twelve light insulators' cohesive energies were 0.1 to 0.4 eV per atom below the measurements in Goldzak et al. (2022). VASP gives the exchange and correlation energies. In a second check, our DFT code repeats them for the crystal and most elements, but no free atom. Our own scripts combine and extrapolate runs with several cutoffs, k-meshes, boxes and frozen cores.", "caveats": ["The error is judged from the changes with the k-mesh and from tests against a second program. The cohesive energy's error also has an allowance for the free atoms, which is largest, and partly a guess, for an open d shell. Both errors leave out the RPA's own error.", "The RPA's orbitals, r²SCAN's and not PBEsol's, were chosen here partly because they matched measured energies and volumes slightly better, in tests that may have included this crystal."]}, "notes": ["VASP calculated the energy by the RPA, with exact exchange, on r²SCAN's orbitals, for the structure that r²SCAN relaxed, and moved no atom.", "The exact exchange has a correction for the frozen outer core of Ga, from separate runs with and without those shells in the valence.", "The error is judged from the changes with the k-mesh and from tests against a second program. The cohesive energy's error also has an allowance for the free atoms, which is largest, and partly a guess, for an open d shell. Both errors leave out the RPA's own error. Between two forms of one formula the elements cancel, which usually leaves an error of 0.01 to 0.025 eV per atom. The calculations went as far as 32 k-points for Pd₂Ga, with reduced cutoffs on the finest mesh."], "values": {"formation_energy_by_the_RPA_in_eV_per_atom": -0.69, "cohesive_energy_by_the_RPA_in_eV_per_atom": 3.98}, "structure": {"cell": {"a": 5.54, "b": 4.055, "c": 7.798}, "sites": [["Pd", "4c", 0.0411, 0.25, 0.2066], ["Pd", "4c", 0.1633, 0.25, 0.5662], ["Ga", "4c", 0.2063, 0.25, 0.8916]], "relaxed_in": "r²SCAN", "starting_structure": "a measured one from the Crystallography Open Database"}, "notes_on_the_results": {"notes": ["Formation energy by the RPA: −0.69 ± 0.03 eV per atom, from fcc Pd (space group Fm-3m) and α-Ga (space group Cmce), whose energies were found beforehand. Solid Pd and Ga are as r²SCAN+rVV10 relaxed them.", "r²SCAN itself gives a formation energy of −0.645 eV per atom. From the RPA's forms of the elements, without the false moments that it gives metallic Pd, it would give about −0.65.", "Cohesive energy by the RPA: 3.98 ± 0.09 eV per atom, from free atoms, without zero-point motion. For comparison, it gives 3.57 for fcc Pd and 2.72 for α-Ga, in eV per atom.", "r²SCAN itself gives a cohesive energy of 4.32 eV per atom. On the same structure as the RPA, exact exchange alone gives 0.8 eV per atom."], "on_the_method": {"uncertainty_of_the_calculation": {"formation energy": "0.03 eV per atom", "cohesive energy": "0.09 eV per atom"}}}, "run_times": {"this_calculation": ["Choice of k-meshes: 1 s on 4 vCPUs (Intel Xeon).", "VASP, r²SCAN ground state (12 atoms, 1,296 k-points): 14 min on 16 vCPUs (AMD EPYC).", "VASP, RPA@r²SCAN total energy with its ground state (12 atoms, 6 k-points, 540 eV cutoff, all bands, 360 eV response cutoff): 3.6 h on 32 vCPUs (Intel Xeon).", "VASP, EXX@r²SCAN energy with its ground state, 2 runs (12 atoms, 16 k-points): 4.8 to 7.9 min each on 16 vCPUs (AMD EPYC).", "VASP, RPA@r²SCAN total energy at reduced cutoffs with its ground state (12 atoms, 6 k-points, 400 eV cutoff, bands to 220 eV, 150 eV response cutoff): 9.8 min on 16 vCPUs (Intel Xeon).", "VASP, RPA@r²SCAN total energy at reduced cutoffs with its ground state, 2 runs (12 atoms, 400 eV cutoff, bands to 220 eV, 150 eV response cutoff): 21 min (16 k-points) and 2.1 h (32 k-points) on 32 vCPUs.", "Together these used 205 vCPU-hours."]}}